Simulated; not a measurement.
{"formula": "HfTi3In3", "space_group": "P6_3/m", "property": "orbital make-up of the electronic states", "method": {"name": "r²SCAN, with Löwdin's projections of the states", "program": "our DFT code", "known_error": "In our tests on 61 crystals, our DFT code and VASP agreed within 0.05 eV on a centre and 1 point on a share nine times in ten, but another choice of orbitals often changes a share by 10 to 60% of itself, and typically moves a centre by 0.1 eV, or by 0.3 for an early metal's d and 0.7 for a metal's p."}, "notes": ["Our DFT code projects the states on free atoms' orbitals, made orthogonal by Löwdin's method, and our own script averages over energy, so counts and shares are approximate.", "A shell's centre is the mean energy of the middle 80% of its filled states, over all its element's atoms, and its marks are the means around their 10% and 90% points. Its count includes its share of the bonds, so a formally empty shell has one too.", "Energies are from the Fermi level, and states are counted down to −17 eV. A shell may have gaps between its marks, so its centre is a mean and needn't be a level. Weight in a distant band can pull a mark far out, and the centre too.", "Densities of states are of both spins, and are converged to about 5%, except beside narrow peaks and in dips. Those at the Fermi level are averaged over about 0.1 eV, so beside a steep edge they take in its tail.", "The rest of the states lies in shells that aren't named, such as most elements' outer s, or in no orbital, as between the atoms. Most metals' empty p shells aren't projected on, so their neighbours' counts and shares take in part of that weight.", "These states are calculated without spin–orbit coupling, which would split Hf 5d and In 5p.", "The remaining notes are on the crystal's structure and ground state.", "r²SCAN can give a metal moments that are too large, or that the real one lacks, and can choose the wrong order."], "caution": "The crystal's structure or ground state is in some doubt; see the notes after the results.", "values": {"filled_shells": {"Hf 5d": {"electrons_per_atom": 3.2, "centre_eV": -1.92, "lower_mark_eV": -5.7, "upper_mark_eV": -0.3}, "Ti 3d": {"electrons_per_atom": 2.9, "centre_eV": -1.21, "lower_mark_eV": -3.2, "upper_mark_eV": -0.3}, "In 5s": {"electrons_per_atom": 1.1, "centre_eV": -6.18, "lower_mark_eV": -8.6, "upper_mark_eV": -2.7}, "In 5p": {"electrons_per_atom": 2.3, "centre_eV": -3.01, "lower_mark_eV": -6.9, "upper_mark_eV": -0.8}}, "states_at_the_fermi_level_per_eV_per_atom": 0.4, "mean_states_per_eV_per_atom_in_ranges_from_the_fermi_level": {"−1.5 to 0 eV": 0.89, "−0.3 to 0 eV": 0.64, "0 to 0.3 eV": 0.44, "0 to 1.5 eV": 0.89}, "shares_at_the_fermi_level_percent": {"Ti 3d": 61, "Hf 5d": 20, "In 5p": 12, "In 5s": 1, "the rest": 5}, "states_at_the_fermi_level_per_eV_per_atom_of_its_element": {"Hf 5d": 0.57, "Ti 3d": 0.57, "In 5s": 0.008, "In 5p": 0.11}}, "structure": {"cell": {"a": 8.147, "c": 4.827}, "sites": [["Hf", "2c", "1/3", "2/3", 0.25], ["Ti", "6h", 0.0224, 0.2203, 0.25], ["In", "6h", 0.4515, 0.3708, 0.25]], "relaxed_in": "r²SCAN", "starting_structure": "a calculated one from the Alexandria database"}, "ground_state": {"method": "r²SCAN", "program": "our DFT code", "energy_above_hull_meV_per_atom": 90, "magnetic_order": "antiferromagnetic"}, "notes_on_the_results": {"notes": ["Within 1.5 eV of the Fermi level the density of states, per eV and atom and averaged over about 0.1 eV, is highest (1.37) at +0.50 eV. Within 1.5 eV of the Fermi level it is lowest (0.39) at +0.05 eV.", "The remaining notes are on the crystal's structure and ground state.", "In its magnetic order, a distortion shifts atoms by up to 0.02 Å, which is averaged out in the structure that is given."]}, "run_times": {"this_property": ["Our DFT code, r²SCAN single point with density of states (28 atoms, 120 k-points, 560-point k-mesh for the density of states, spin-polarised): 9.7 min on 16 vCPUs (Intel Xeon)."]}}